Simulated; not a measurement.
{"formula": "LiBaMnO3", "space_group": "Cmcm", "property": "relaxed structure and formation energy", "method": {"name": "r²SCAN+U (U = 1.7 eV on Mn)", "program": "dft", "known_error": "On oxides and halides with a U in our tests, it missed measured formation enthalpies by 0.03 eV per atom and volumes by 1% on average. Its competing phases and elements may have used any of our builds. Put on one zero, their energies agreed within 0.13 meV per atom in nine of ten, but about one magnetic run in fifty ended in another state."}, "notes": ["A learned potential took the relaxation's first steps, and DFT finished it. No distortion of lower symmetry was looked for, except any that an order of spins or orbitals brings, so the crystal may be unstable against one.", "The hull is built from a list of measured and predicted phases of these elements, in the same method. Most of those were relaxed by a learned potential and then loosely by DFT, which in a few left the potential's cell as it was.", "The energies of the metals with a U, and of O₂, F₂ and Cl₂, each have a shift that is fitted to measured formation enthalpies.", "A label such as O1 counts that element's sites, in the structure's order.", "The formation energy is relative to bcc Li, bcc Ba, Mn's fitted energy and O₂'s fitted energy.", "Our list of phases has no other structure of this formula, so none was compared.", "In our tests on oxides, the gap in r²SCAN with a U missed measured ones by 0.5 eV on average, and was about as often too wide as too narrow.", "r²SCAN+U can choose the wrong magnetic order, or give one to a crystal that really has none."], "caution": "Some of these results are doubtful; see the notes after them.", "values": {"formation_energy_eV_per_atom": -2.416, "energy_above_hull_meV_per_atom": 18, "band_gap_eV": 1.74, "gap_is_direct": true, "least_direct_gap_eV": 1.74, "density_g_per_cm3": 5.36, "volume_Å3_per_atom": 12.76, "magnetic_order": "antiferromagnetic", "kind_of_order_is_decided_in_this_method": true, "net_moment_μB_per_formula_unit": 0.0, "dimensions_of_bonding": 3, "is_polar": false, "nearest_neighbours_Å": {"Mn–O": 1.93, "Li–O": 1.94, "Ba–O": 2.74}, "neighbours": {"Li": "5 O (1 at 1.94 and 4 at 2.11 Å) [LiO₅ square pyramid]", "Ba": "8 O (2 at 2.74, 2 at 2.75 and 4 at 3.01 Å) [4 more O at 3.44 Å]", "Mn": "5 O (4 at 1.93 and 1 at 2.07 Å) [MnO₅ square pyramid]", "O1": "1 Li at 1.94 Å, 1 Mn at 2.07 Å and 4 Ba (2 at 2.74 and 2 at 2.75 Å)", "O2": "2 Mn at 1.93 Å, 2 Li at 2.11 Å and 2 Ba at 3.01 Å"}, "shortest_distances_of_other_pairs_Å": {"Mn–Mn": 2.83, "Li–Mn": 2.97, "Li–Ba": 3.05, "Li–Li": 3.12, "Ba–Mn": 3.26, "Ba–Ba": 3.9}, "lowest_mixture_of_other_formulas": [{"formula": "Ba4Mn2O7", "space_group": "Cmce", "share_of_atoms": 0.542, "formation_energy_eV_per_atom": -2.684, "structure_is_by_analogy": true}, {"formula": "LiMnO2", "space_group": "P2_1/c", "share_of_atoms": 0.333, "formation_energy_eV_per_atom": -2.177, "structure_is_by_analogy": true}, {"formula": "Li2O", "space_group": "Fm-3m", "share_of_atoms": 0.125, "formation_energy_eV_per_atom": -2.031, "structure_is_from": "the Materials Project"}], "energy_above_that_mixture_meV_per_atom": 18}, "structure": {"cell": {"a": 5.469, "b": 10.305, "c": 5.435}, "sites": [["Li", "4c", 0, 0.0742, 0.25], ["Ba", "4c", 0, 0.7786, 0.25], ["Mn", "4c", 0, 0.4625, 0.25], ["O", "4c", 0, 0.262, 0.25], ["O", "8e", 0.2596, 0, 0]], "relaxed_in": "r²SCAN+U (U = 1.7 eV on Mn)", "before_relaxation": {"source": "a calculated one from the Alexandria database", "space_group": "Cmcm", "cell": {"a": 5.537, "b": 10.548, "c": 5.507}, "sites": [["Li", "4c", 0, 0.0749, 0.25], ["Ba", "4c", 0, 0.7798, 0.25], ["Mn", "4c", 0, 0.4616, 0.25], ["O", "4c", 0, 0.2622, 0.25], ["O", "8e", 0.2586, 0, 0]]}}, "notes_on_the_results": {"notes": ["Through its 5 O, Li shares faces with 3 Ba, edges with 2 Li and 2 Mn, and corners with 2 Ba and 5 Mn. Through its 8 O, Ba shares faces with 3 Li and 2 Mn, edges with 6 Ba, and corners with 2 Li, 4 Ba and 6 Mn. Through its 5 O, Mn shares faces with 2 Ba, edges with 2 Li and 2 Mn, and corners with 5 Li and 6 Ba.", "The LiMnO₂ in the mixture lies 10 meV per atom below a measured form, which is in space group Pmmn (COD 4001898).", "Occupations of the d shells' natural orbitals, out of 1 for each spin, with U = 1.7 eV on Mn: Mn, majority 1.00 × 2, 0.99, 0.97, 0.45 and minority 0.26, 0.16, 0.11 × 2, 0.09.", "The electrons with a U may settle in several states, and this is the lowest that a search found in this cell.", "The band gap is direct, at the zone-boundary point k = (0.5, 0.5, 0.5). Here k is in the reciprocal axes of the conventional cell."]}, "run_times": {"relaxation_and_ground_state": ["The learned potential PET-OMat, first guess at the structure, which DFT may not use (12 atoms): 8 s on 4 vCPUs (Intel Xeon).", "r²SCAN+U single point, 17 runs (spin-polarised): from 6 s (12 atoms, 36 k-points, light settings) to 26 s (12 atoms, 256 k-points) on 4 vCPUs (AMD EPYC), summing to 3.2 min.", "r²SCAN+U search for the lowest filling of the orbitals, 2 runs (12 atoms, 3×3×3 k-mesh, spin-polarised, light settings): 10 to 21 s each on 4 vCPUs (AMD EPYC).", "r²SCAN+U relaxation (12 atoms, 72 k-points, spin-polarised, 6 steps): 9 s on 16 vCPUs (AMD EPYC).", "r²SCAN+U single point with band energies, 2 runs (12 atoms, 256 k-points, spin-polarised): 11 s (bands at 22 k-points) and 14 s (bands at 85 k-points) on 16 vCPUs (AMD EPYC).", "Together these used 24 vCPU-minutes."]}}